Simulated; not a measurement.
{"formula": "BiTiNbO6", "space_group": "P1", "property": "Seebeck coefficient against doping and temperature", "of": {"carriers": "electrons"}, "method": {"name": "Boltzmann equation at a constant relaxation time, on r²SCAN's bands with spin–orbit coupling", "program": "The DFT code and BoltzTraP2 26.3.1", "known_error": "In our only tests with gaps over 1 eV in r²SCAN, on three oxides and TiCoSb, whose gaps reach 2.2 eV, it fell short of all 14 measured coefficients, typically by a third."}, "notes": ["BoltzTraP2 interpolated the bands from 493 k-points that symmetry leaves distinct, and misses further points near the edges by about 1 meV.", "Each mass is that of one parabolic band with as many electrons and the same conductivity or Seebeck coefficient.", "The values without an axis are for grains of all orientations side by side. In so low a symmetry the axes are the conductivity's principal ones, which are found anew at each doping and temperature.", "While one sign of carrier conducts, the coefficient depends on how the relaxation time changes with energy, and not on its length. The second set of values has scattering in proportion to the density of states, which in doped crystals missed measurements by more, nearly always falling short, and sometimes had the wrong sign.", "The highest power factor is sought among the dopings of 10¹⁷ to 10²¹ per cm³ that give the coefficient the carriers' own sign, and leave the Fermi level within 0.5 eV of the gap.", "Doping only moves the Fermi level in the static crystal's bands, which is crude at 10²¹ per cm³. Phonon drag and polarons are left out, and whether the crystal can be so doped or so heated isn't calculated.", "The remaining notes are on the crystal's structure and ground state.", "With spin–orbit coupling a gap in r²SCAN is usually too narrow, so it needn't be nearer the real one than the gap without."], "values": {"net_doping_per_cm3": [1e+18, 1e+19, 1e+20, 1e+21], "seebeck_coefficient_microvolt_per_K": {"300 K": [-550, -355, -184, -78], "600 K": [-679, -481, -290, -120], "900 K": [-732, -534, -338, -149]}, "seebeck_coefficient_with_scattering_by_density_of_states_microvolt_per_K": {"300 K": [-462, -267, -91, -22], "600 K": [-577, -380, -190, -46], "900 K": [-647, -449, -254, -80]}, "seebeck_coefficient_by_axis_microvolt_per_K": {"best conducting": {"300 K": [-552, -356, -185, -77], "600 K": [-677, -479, -287, -117], "900 K": [-728, -530, -334, -144]}, "second": {"300 K": [-554, -359, -191, -79], "600 K": [-684, -487, -294, -119], "900 K": [-734, -536, -338, -146]}, "third": {"300 K": [-536, -341, -168, -81], "600 K": [-673, -476, -286, -131], "900 K": [-742, -544, -349, -169]}}, "conductivity_over_relaxation_time_1e18_per_ohm_m_s": {"300 K": [0.019, 0.19, 1.7, 12], "600 K": [0.013, 0.13, 1.3, 9.8], "900 K": [0.0095, 0.095, 0.92, 7.5]}, "conductivity_over_relaxation_time_by_axis_1e18_per_ohm_m_s": {"best conducting": {"300 K": [0.029, 0.29, 2.7, 19], "600 K": [0.02, 0.2, 1.9, 15], "900 K": [0.014, 0.14, 1.4, 11]}, "second": {"300 K": [0.019, 0.19, 1.7, 13], "600 K": [0.014, 0.14, 1.3, 11], "900 K": [0.01, 0.1, 0.98, 8.0]}, "third": {"300 K": [0.0091, 0.09, 0.78, 4.6], "600 K": [0.0057, 0.057, 0.54, 4.0], "900 K": [0.0041, 0.041, 0.4, 3.3]}}, "fermi_level_above_the_conduction_band_bottom_eV": {"300 K": [-0.1, -0.04, 0.04, 0.15], "600 K": [-0.27, -0.15, -0.03, 0.12], "900 K": [-0.48, -0.3, -0.12, 0.08]}, "conductivity_mass_in_electron_masses": {"300 K": [1.5, 1.5, 1.6, 2.3], "600 K": [2.1, 2.1, 2.2, 2.9], "900 K": [3.0, 3.0, 3.1, 3.7]}, "seebeck_mass_in_electron_masses": {"300 K": [1.6, 1.6, 1.8, 2.7], "600 K": [2.1, 2.1, 2.2, 2.2], "900 K": [2.1, 2.1, 2.1, 2.0]}, "highest_power_factor_over_relaxation_time_1e10_W_per_m_K2_s": {"300 K": 8.4, "600 K": 16, "900 K": 18}, "doping_at_that_power_factor_per_cm3": {"300 K": 6e+20, "600 K": 5e+20, "900 K": 6e+20}, "seebeck_coefficient_at_that_power_factor_microvolt_per_K": {"300 K": -105, "600 K": -166, "900 K": -186}, "gap_of_these_bands_eV": 2.64}, "structure": {"cell": {"a": 5.286, "b": 6.944, "c": 7.569, "alpha": 67.96, "beta": 69.97, "gamma": 81.75}, "sites": [["Bi", "1a", 0, 0, 0], ["Bi", "1a", 0.4645, 0.9902, 0.5027], ["Ti", "1a", 0.0103, 0.3565, 0.2367], ["Ti", "1a", 0.5243, 0.3655, 0.7208], ["Nb", "1a", 0.4336, 0.5996, 0.2819], ["Nb", "1a", 0.9295, 0.5887, 0.7968], ["O", "1a", 0.0111, 0.849, 0.7804], ["O", "1a", 0.1565, 0.6586, 0.1667], ["O", "1a", 0.1975, 0.3765, 0.9472], ["O", "1a", 0.2458, 0.5778, 0.5661], ["O", "1a", 0.2853, 0.2934, 0.3489], ["O", "1a", 0.4188, 0.1124, 0.739], ["O", "1a", 0.5664, 0.8641, 0.188], ["O", "1a", 0.6477, 0.6586, 0.6898], ["O", "1a", 0.7082, 0.4281, 0.4384], ["O", "1a", 0.7355, 0.5167, 0.0835], ["O", "1a", 0.7966, 0.2865, 0.8293], ["O", "1a", 0.8782, 0.0978, 0.3176]], "relaxed_in": "r²SCAN", "starting_structure": "a calculated one from the Materials Project"}, "ground_state": {"method": "r²SCAN", "program": "dft", "energy_above_hull_meV_per_atom": 10, "magnetic_order": "none"}, "notes_on_the_results": {"notes": ["The bands have a gap of 2.64 eV, against a gap of 2.87 eV without spin–orbit coupling.", "Within 0.3 eV of their bottom, the conduction bands have minima at the zone-boundary point k = (0.5, 0, 0.5) (one valley). Here k is in the reciprocal axes of the conventional cell. Valleys with a barrier of under 15 meV between them count as one.", "The remaining notes are on the crystal's structure and ground state.", "Without spin–orbit coupling, a wide gap in r²SCAN of an oxide of Bi is typically within about 10% of the measured edge of absorption."]}, "run_times": {"this_property": ["r²SCAN+SOC single point with band energies, 4 runs (18 atoms, 45 k-points): from 61 s (bands at 88 k-points) to 90 s (bands at 139 k-points) on 16 vCPUs (AMD EPYC), summing to 5.5 min.", "BoltzTraP2, band interpolation and Boltzmann transport (18 atoms, 24 bands, 493 irreducible k-points): 12 s on 4 vCPUs (AMD EPYC).", "BoltzTraP2, band interpolation and search for valleys (18 atoms, 24 bands, 493 irreducible k-points): 6 s on 4 vCPUs (AMD EPYC).", "Together these used 89 vCPU-minutes."]}}